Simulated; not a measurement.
{"material": "β-Al₁.₅In₀.₅O₃/β-Al₀.₂₅Ga₁.₇₅O₃ on β-Al₁.₅In₀.₅O₃(−201)", "family": "junctions of β-Ga₂O₃'s alloys", "design": {"substrate": "beta-Al1.5In0.5O3", "face": "-201", "first": "beta-Al1.5In0.5O3", "second": "beta-Al0.25Ga1.75O3"}, "junction": "β-Al₁.₅In₀.₅O₃/β-Al₀.₂₅Ga₁.₇₅O₃ on β-Al₁.₅In₀.₅O₃(−201)", "structure": "β-gallia", "substrate": "β-Al₁.₅In₀.₅O₃", "face": "(−201)", "method": {"program": "dft", "version": "0.2.0 for most permittivities and relaxations of superlattices", "settings": "PAW at 520 eV. Each layer is relaxed in r²SCAN as a strained bulk crystal. Its band edges are those of a dielectric-dependent hybrid, which is PBE0 with its share of exact exchange set once to the inverse of the layer's electronic permittivity in r²SCAN. r²SCAN adds the shifts from a finer k-mesh and from spin–orbit coupling. The potentials at the atoms of an r²SCAN superlattice line up the two layers, whose middles are held while the interfaces relax, and the barriers are the mean of its two interfaces'."}, "check_against_measurements": {"summary": "The barrier for electrons was compared with 10 measured junctions of β-(Al,Ga)₂O₃ on β-Ga₂O₃ (Bhuiyan et al., 2020, 2021 and 2023; Wakabayashi et al., 2018), each a valence offset from photoemission plus measured gaps, with up to 52% Al, which was rounded to eighths. Its mean error was 0.07 eV in a value and 0.12 eV in a change between two junctions, but nine of the ten come from one laboratory and are uncertain by 0.15 to 0.2 eV, and four are on (100), which isn't offered here since its calculated value depends by up to 0.2 eV on where the alloy's cell is cut. The barrier for holes, on which the type of alignment rests, failed its check, and the face's effect, alloys with In or more Al, other substrates and the gaps are unchecked.", "properties": {"barrier for electrons": {"bar": "met", "least_change_taken_as_resolved": "0.2 eV"}}, "failed": {"barrier for holes": "an error in a change of 0.133 eV, against a bar of 0.06 and 0.125 for predicting no change"}}, "warnings": "An alloy is one small ordered cell, the interfaces are undoped, and the atoms don't vibrate. Whether a layer could be grown, or would relax its strain, separate or take another structure, is untested.", "definitions": "The barrier for electrons is the second layer's conduction edge less the first's, and that for holes is the first's valence edge less the second's. Of the four methods, the last is the result, and the only one that the check against measurements speaks of. The substrate only sets the lattice in the plane. Strain is positive under tension, against a lattice that in an alloy is interpolated linearly between calculated ones.", "barriers_from_the_first_layer_into_the_second_eV": {"r²SCAN": {"electrons": -0.821, "holes": 0.245}, "HSE06": {"electrons": -0.708, "holes": 0.212}, "dielectric-dependent hybrid": {"electrons": -0.842, "holes": -0.061}, "that hybrid with spin–orbit coupling": {"electrons": -0.842, "holes": -0.061}}, "calculated_alignment": "between straddling and staggered, as one barrier is under 0.1 eV", "layers": [{"material": "β-Al₁.₅In₀.₅O₃", "is_an_ordered_model_of_an_alloy": true, "strains_along_the_cell_vectors_in_the_plane_percent": [0.0, 0.0], "principal_strains_in_the_plane_percent": [0.0, 0.0], "strain_along_the_growth_percent": 0.34, "mean_bonds_A": {"In–O": 2.137, "Al–O": 1.968, "Al–O in tetrahedra": 1.774}, "electronic_permittivity_r2scan": 3.22, "share_of_exact_exchange": 0.311, "orbitals_of_the_edges_r2scan": {"valence": {"O 2p": 0.969, "Al 3p": 0.02}, "conduction": {"O 2s": 0.283, "O 2p": 0.093, "In 5s": 0.32, "In 5p": 0.021, "Al 3s": 0.275, "Al 3p": 0.008}}, "gap_eV": {"r²SCAN": 3.692, "HSE06": 4.751, "dielectric-dependent hybrid": 6.109, "that hybrid with spin–orbit coupling": 6.111}, "structure_before_relaxing_A": {"symbols": ["O", "O", "O", "O", "O", "O", "O", "O", "O", "O", "O", "O", "In", "Al", "In", "Al", "Al", "Al", "Al", "Al"], "cell": [[14.841328, 0.0, 0.0], [0.0, 3.035, 0.0], [3.413725, 0.0, 4.654295]], "positions": [[3.308328, 0.0, 1.009982], [10.728992, 1.5175, 1.009982], [13.143528, 0.0, 1.023945], [5.722864, 1.5175, 1.023945], [8.265936, 0.0, 1.233388], [15.6866, 1.5175, 1.233388], [9.989117, 0.0, 3.420907], [2.568453, 1.5175, 3.420907], [5.111525, 0.0, 3.63035], [12.532189, 1.5175, 3.63035], [14.946725, 0.0, 3.644313], [7.526061, 1.5175, 3.644313], [5.066534, 0.0, 0.027926], [12.487198, 1.5175, 0.027926], [13.188519, 0.0, 4.626369], [5.767855, 1.5175, 4.626369], [14.819893, 0.0, 1.791904], [7.399229, 1.5175, 1.791904], [3.435161, 0.0, 2.862392], [10.855825, 1.5175, 2.862392]]}, "structure_after_relaxing_A": {"symbols": ["O", "O", "O", "O", "O", "O", "O", "O", "O", "O", "O", "O", "In", "Al", "In", "Al", "Al", "Al", "Al", "Al"], "cell": [[14.841328, 0.0, 0.0], [0.0, 3.035, 0.0], [3.441089, 0.0, 4.67021]], "positions": [[3.128133, -0.0, 1.096273], [11.003571, 1.5175, 1.046685], [13.329655, 0.0, 0.91455], [5.770814, 1.5175, 1.138775], [8.13535, -0.0, 1.386156], [15.643293, 1.5175, 1.258629], [10.147067, 0.0, 3.284053], [2.639124, 1.5175, 3.411581], [4.952761, -0.0, 3.75566], [12.511603, 1.5175, 3.531435], [15.154283, 0.0, 3.573937], [7.278845, 1.5175, 3.623524], [5.000464, -0.0, -0.029887], [12.659729, 1.5175, -0.028938], [13.281952, 0.0, 4.700096], [5.622688, 1.5175, 4.699148], [14.89309, 0.0, 1.77429], [7.336293, 1.5175, 1.852327], [3.389327, -0.0, 2.895919], [10.946124, 1.5175, 2.817883]]}}, {"material": "β-Al₀.₂₅Ga₁.₇₅O₃", "is_an_ordered_model_of_an_alloy": true, "strains_along_the_cell_vectors_in_the_plane_percent": [1.19, 0.4], "principal_strains_in_the_plane_percent": [0.4, 1.19], "strain_along_the_growth_percent": -0.66, "mean_bonds_A": {"Al–O": 1.951, "Ga–O": 2.001, "Ga–O in tetrahedra": 1.847}, "electronic_permittivity_r2scan": 3.68, "share_of_exact_exchange": 0.272, "orbitals_of_the_edges_r2scan": {"valence": {"O 2p": 0.984, "Ga 3d": 0.011}, "conduction": {"O 2s": 0.312, "O 2p": 0.027, "Al 3s": 0.04, "Ga 4s": 0.61, "Ga 4p": 0.011}}, "gap_eV": {"r²SCAN": 3.116, "HSE06": 4.255, "dielectric-dependent hybrid": 5.207, "that hybrid with spin–orbit coupling": 5.207}, "structure_before_relaxing_A": {"symbols": ["O", "O", "O", "O", "O", "O", "O", "O", "O", "O", "O", "O", "Al", "Ga", "Ga", "Ga", "Ga", "Ga", "Ga", "Ga"], "cell": [[14.841328, 0.0, 0.0], [0.0, 3.035, 0.0], [3.396389, 0.0, 4.649317]], "positions": [[3.304566, 0.0, 1.008902], [10.72523, 1.5175, 1.008902], [13.139714, 0.0, 1.02285], [5.71905, 1.5175, 1.02285], [8.261342, 0.0, 1.232069], [15.682006, 1.5175, 1.232069], [9.976375, 0.0, 3.417248], [2.555711, 1.5175, 3.417248], [5.098002, 0.0, 3.626468], [12.518666, 1.5175, 3.626468], [14.933151, 0.0, 3.640416], [7.512487, 1.5175, 3.640416], [5.06643, 0.0, 0.027896], [12.487094, 1.5175, 0.027896], [13.171287, 0.0, 4.621422], [5.750623, 1.5175, 4.621422], [14.813218, 0.0, 1.789987], [7.392554, 1.5175, 1.789987], [3.424499, 0.0, 2.85933], [10.845163, 1.5175, 2.85933]]}, "structure_after_relaxing_A": {"symbols": ["O", "O", "O", "O", "O", "O", "O", "O", "O", "O", "O", "O", "Al", "Ga", "Ga", "Ga", "Ga", "Ga", "Ga", "Ga"], "cell": [[14.841328, 0.0, 0.0], [0.0, 3.035, 0.0], [3.438905, 0.0, 4.640435]], "positions": [[3.393477, 0.0, 0.990855], [10.728901, 1.5175, 1.021992], [13.175723, 0.0, 1.012404], [5.723011, 1.5175, 0.957003], [8.248888, -0.0, 1.224421], [15.725122, 1.5175, 1.214024], [9.943778, -0.0, 3.458238], [2.59969, 1.5175, 3.416236], [5.15271, 0.0, 3.61298], [12.5052, 1.5175, 3.626961], [14.950755, -0.0, 3.635132], [7.576842, 1.5175, 3.646011], [5.066012, 0.0, 0.010246], [12.487357, 1.5175, 0.019537], [13.186862, -0.0, 4.632327], [5.828569, 1.5175, 4.624738], [14.844762, 0.0, 1.772], [7.368026, 1.5175, 1.780848], [3.477052, 0.0, 2.857855], [10.819598, 1.5175, 2.890546]]}}], "superlattice": {"thicknesses_A": {"β-Al₀.₂₅Ga₁.₇₅O₃": 13.9, "β-Al₁.₅In₀.₅O₃": 14.0}, "atoms_held": [1, 4, 7, 10, 13, 16, 19, 22, 25, 28, 31, 34, 37, 40, 43, 46, 49, 52, 55, 58, 61, 64, 67, 70, 73, 76, 79, 82, 85, 88, 91, 94, 97, 100, 103, 106, 109, 112, 115, 118], "structure_before_relaxing_A": {"symbols": ["O", "O", "O", "O", "O", "O", "O", "O", "O", "O", "O", "O", "O", "O", "O", "O", "O", "O", "O", "O", "O", "O", "O", "O", "O", "O", "O", "O", "O", "O", "O", "O", "O", "O", "O", "O", "Al", "Al", "Al", "Ga", "Ga", "Ga", "Ga", "Ga", "Ga", "Ga", "Ga", "Ga", "Ga", "Ga", "Ga", "Ga", "Ga", "Ga", "Ga", "Ga", "Ga", "Ga", "Ga", "Ga", "O", "O", "O", "O", "O", "O", "O", "O", "O", "O", "O", "O", "O", "O", "O", "O", "O", "O", "O", "O", "O", "O", "O", "O", "O", "O", "O", "O", "O", "O", "O", "O", "O", "O", "O", "O", "In", "In", "In", "Al", "Al", "Al", "In", "In", "In", "Al", "Al", "Al", "Al", "Al", "Al", "Al", "Al", "Al", "Al", "Al", "Al", "Al", "Al", "Al"], "cell": [[14.841328, 0.0, 0.0], [0.0, 3.035, 0.0], [5.798654, 0.0, 27.931935]], "positions": [[3.393477, 0.0, 0.990855], [6.832382, 0.0, 5.63129], [10.271287, 0.0, 10.271725], [10.728901, 1.5175, 1.021992], [14.167806, 1.5175, 5.662427], [2.765383, 1.5175, 10.302862], [13.175723, 0.0, 1.012404], [1.7733, 0.0, 5.652839], [5.212205, 0.0, 10.293274], [5.723011, 1.5175, 0.957003], [9.161916, 1.5175, 5.597438], [12.600821, 1.5175, 10.237873], [8.248888, 0.0, 1.224421], [11.687793, 0.0, 5.864856], [15.126698, 0.0, 10.505291], [0.883794, 1.5175, 1.214024], [4.322699, 1.5175, 5.854459], [7.761604, 1.5175, 10.494894], [9.943778, 0.0, 3.458238], [13.382683, 0.0, 8.098673], [16.821588, 0.0, 12.739108], [2.59969, 1.5175, 3.416236], [6.038595, 1.5175, 8.056671], [9.4775, 1.5175, 12.697106], [5.15271, 0.0, 3.61298], [8.591615, 0.0, 8.253415], [12.03052, 0.0, 12.89385], [12.5052, 1.5175, 3.626961], [15.944105, 1.5175, 8.267396], [4.541682, 1.5175, 12.907831], [14.950755, 0.0, 3.635132], [3.548332, 0.0, 8.275567], [6.987237, 0.0, 12.916002], [7.576842, 1.5175, 3.646011], [11.015747, 1.5175, 8.286446], [14.454652, 1.5175, 12.926881], [5.066012, 0.0, 0.010246], [8.504917, 0.0, 4.650681], [11.943822, 0.0, 9.291116], [12.487357, 1.5175, 0.019537], [1.084934, 1.5175, 4.659972], [4.523839, 1.5175, 9.300407], [13.186862, 0.0, 4.632327], [16.625767, 0.0, 9.272762], [5.223344, 0.0, 13.913197], [5.828569, 1.5175, 4.624738], [9.267474, 1.5175, 9.265173], [12.706379, 1.5175, 13.905608], [14.844762, 0.0, 1.772], [3.442339, 0.0, 6.412435], [6.881244, 0.0, 11.05287], [7.368026, 1.5175, 1.780848], [10.806931, 1.5175, 6.421283], [14.245836, 1.5175, 11.061718], [3.477052, 0.0, 2.857855], [6.915957, 0.0, 7.49829], [10.354862, 0.0, 12.138725], [10.819598, 1.5175, 2.890546], [14.258503, 1.5175, 7.530981], [2.85608, 1.5175, 12.171416], [13.444848, 0.0, 15.017578], [16.885937, 0.0, 19.687788], [5.485698, 0.0, 24.357998], [6.478958, 1.5175, 14.96799], [9.920047, 1.5175, 19.6382], [13.361136, 1.5175, 24.30841], [8.805042, 0.0, 14.835855], [12.246131, 0.0, 19.506065], [15.68722, 0.0, 24.176275], [16.087529, 1.5175, 15.06008], [4.68729, 1.5175, 19.73029], [8.128379, 1.5175, 24.4005], [3.610737, 0.0, 15.307461], [7.051826, 0.0, 19.977671], [10.492915, 0.0, 24.647881], [11.11868, 1.5175, 15.179934], [14.559769, 1.5175, 19.850144], [18.000858, 1.5175, 24.520354], [5.622454, 0.0, 17.205358], [9.063543, 0.0, 21.875568], [12.504632, 0.0, 26.545778], [12.955839, 1.5175, 17.332886], [16.396928, 1.5175, 22.003096], [19.838017, 1.5175, 26.673306], [15.269476, 0.0, 17.676965], [18.710565, 0.0, 22.347175], [7.310326, 0.0, 27.017385], [7.98699, 1.5175, 17.45274], [11.428079, 1.5175, 22.12295], [14.869168, 1.5175, 26.79316], [10.62967, 0.0, 17.495242], [14.070759, 0.0, 22.165452], [17.511848, 0.0, 26.835662], [17.59556, 1.5175, 17.544829], [6.195321, 1.5175, 22.215039], [9.63641, 1.5175, 26.885249], [15.317179, 0.0, 13.891418], [3.91694, 0.0, 18.561628], [7.358029, 0.0, 23.231838], [8.135116, 1.5175, 13.892367], [11.576205, 1.5175, 18.562577], [15.017294, 1.5175, 23.232787], [8.757339, 0.0, 18.621401], [12.198428, 0.0, 23.291611], [9.840863, 0.0, 0.029886], [15.939403, 1.5175, 18.620453], [19.380492, 1.5175, 23.290663], [2.181599, 1.5175, 0.028938], [10.368477, 0.0, 15.695595], [13.809566, 0.0, 20.365805], [17.250655, 0.0, 25.036015], [17.653008, 1.5175, 15.773632], [6.252769, 1.5175, 20.443842], [9.693858, 1.5175, 25.114052], [13.706042, 0.0, 16.817224], [17.147131, 0.0, 21.487434], [5.746892, 0.0, 26.157644], [6.421511, 1.5175, 16.739188], [9.8626, 1.5175, 21.409398], [13.303689, 1.5175, 26.079608]]}, "structure_after_relaxing_A": {"symbols": ["O", "O", "O", "O", "O", "O", "O", "O", "O", "O", "O", "O", "O", "O", "O", "O", "O", "O", "O", "O", "O", "O", "O", "O", "O", "O", "O", "O", "O", "O", "O", "O", "O", "O", "O", "O", "Al", "Al", "Al", "Ga", "Ga", "Ga", "Ga", "Ga", "Ga", "Ga", "Ga", "Ga", "Ga", "Ga", "Ga", "Ga", "Ga", "Ga", "Ga", "Ga", "Ga", "Ga", "Ga", "Ga", "O", "O", "O", "O", "O", "O", "O", "O", "O", "O", "O", "O", "O", "O", "O", "O", "O", "O", "O", "O", "O", "O", "O", "O", "O", "O", "O", "O", "O", "O", "O", "O", "O", "O", "O", "O", "In", "In", "In", "Al", "Al", "Al", "In", "In", "In", "Al", "Al", "Al", "Al", "Al", "Al", "Al", "Al", "Al", "Al", "Al", "Al", "Al", "Al", "Al"], "cell": [[14.841328, 0.0, 0.0], [0.0, 3.035, 0.0], [5.798654, 0.0, 27.931935]], "positions": [[3.31136, -0.0, 0.925757], [6.832382, 0.0, 5.63129], [10.257843, -0.0, 10.281126], [10.874165, 1.5175, 1.056144], [14.167806, 1.5175, 5.662427], [2.793244, 1.5175, 10.254986], [13.264997, 0.0, 0.94118], [1.7733, 0.0, 5.652839], [5.208271, -0.0, 10.329269], [5.63487, 1.5175, 0.893858], [9.161916, 1.5175, 5.597438], [12.578842, 1.5175, 10.218423], [8.079342, -0.0, 1.296344], [11.687793, 0.0, 5.864856], [15.135854, 0.0, 10.52951], [0.959952, 1.5175, 1.20187], [4.322699, 1.5175, 5.854459], [7.743299, 1.5175, 10.486287], [9.941801, -0.0, 3.44192], [13.382683, 0.0, 8.098673], [17.055662, 0.0, 12.637677], [2.617878, 1.5175, 3.41796], [6.038595, 1.5175, 8.056671], [9.398262, 1.5175, 12.702873], [5.153651, 0.0, 3.572637], [8.591615, 0.0, 8.253415], [11.913401, -0.0, 12.978314], [12.524874, 1.5175, 3.641794], [15.944105, 1.5175, 8.267396], [4.676627, 1.5175, 12.961272], [14.963369, 0.0, 3.62176], [3.548332, 0.0, 8.275567], [7.083246, 0.0, 12.965628], [7.558932, 1.5175, 3.675545], [11.015747, 1.5175, 8.286446], [14.256784, 1.5175, 12.88125], [4.984823, -0.0, -0.044476], [8.504917, 0.0, 4.650681], [11.925111, -0.0, 9.28336], [12.596558, 1.5175, -0.06636], [1.084934, 1.5175, 4.659972], [4.539286, 1.5175, 9.285684], [13.203498, 0.0, 4.633718], [16.625767, 0.0, 9.272762], [5.333904, 0.0, 13.966063], [5.815467, 1.5175, 4.626944], [9.267474, 1.5175, 9.265173], [12.559825, 1.5175, 14.004454], [14.910849, 0.0, 1.744091], [3.442339, 0.0, 6.412435], [6.892469, 0.0, 11.103784], [7.215841, 1.5175, 1.834759], [10.806931, 1.5175, 6.421283], [14.213708, 1.5175, 11.024404], [3.463115, -0.0, 2.797351], [6.915957, 0.0, 7.49829], [10.281013, -0.0, 12.158604], [10.848241, 1.5175, 2.915273], [14.258503, 1.5175, 7.530981], [3.064239, 1.5175, 12.091316], [13.515437, 0.0, 15.074476], [16.885937, 0.0, 19.687788], [5.490582, 0.0, 24.346616], [6.340551, 1.5175, 14.957308], [9.920047, 1.5175, 19.6382], [13.300434, 1.5175, 24.370699], [8.724705, -0.0, 14.901757], [12.246131, 0.0, 19.506065], [15.671276, -0.0, 24.160449], [16.189068, 1.5175, 15.088505], [4.68729, 1.5175, 19.73029], [8.131171, 1.5175, 24.431976], [3.77724, 0.0, 15.241485], [7.051826, 0.0, 19.977671], [10.472861, -0.0, 24.598045], [11.049091, 1.5175, 15.202672], [14.559769, 1.5175, 19.850144], [18.00004, 1.5175, 24.517184], [5.639068, 0.0, 17.249145], [9.063543, 0.0, 21.875568], [12.273519, -0.0, 26.648744], [12.957277, 1.5175, 17.342935], [16.396928, 1.5175, 22.003096], [19.914699, 1.5175, 26.658794], [15.285369, 0.0, 17.698716], [18.710565, 0.0, 22.347175], [7.418395, 0.0, 26.942585], [7.987708, 1.5175, 17.429064], [11.428079, 1.5175, 22.12295], [14.721452, 1.5175, 26.780645], [10.627049, -0.0, 17.510978], [14.070759, 0.0, 22.165452], [17.428742, -0.0, 26.793334], [17.638435, 1.5175, 17.504176], [6.195321, 1.5175, 22.215039], [9.826538, 1.5175, 26.905787], [15.386026, 0.0, 13.933162], [3.91694, 0.0, 18.561628], [7.375882, 0.0, 23.23744], [8.032798, 1.5175, 13.975567], [11.576205, 1.5175, 18.562577], [14.999488, 1.5175, 23.239743], [8.742368, -0.0, 18.622571], [12.198428, 0.0, 23.291611], [9.745303, -0.0, -0.008199], [15.957355, 1.5175, 18.62153], [19.380492, 1.5175, 23.290663], [2.327097, 1.5175, -0.070032], [10.307168, -0.0, 15.731341], [13.809566, 0.0, 20.365805], [17.233195, -0.0, 24.99488], [17.79281, 1.5175, 15.719893], [6.252769, 1.5175, 20.443842], [9.723916, 1.5175, 25.12433], [13.724192, 0.0, 16.868187], [17.147131, 0.0, 21.487434], [5.81967, 0.0, 26.128863], [6.398064, 1.5175, 16.737841], [9.8626, 1.5175, 21.409398], [13.110306, 1.5175, 26.16104]]}}, "run_times": ["r²SCAN relaxation of a strained layer in the DFT code, 2 runs (20 atoms): 23 to 36 s each on 16 vCPUs (AMD EPYC, Intel Xeon).", "r²SCAN bands and permittivity of a strained layer in the DFT code, 2 runs (20 atoms): 61 to 76 s each on 16 vCPUs (Intel Xeon).", "r²SCAN, HSE06, dielectric-dependent hybrid and spin–orbit levels of a strained layer in the DFT code, 2 runs (20 atoms): 42 to 102 s each on 16 vCPUs (AMD EPYC).", "r²SCAN relaxation of the superlattice (120 atoms): 56 s on 16 vCPUs (AMD EPYC)."]}